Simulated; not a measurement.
{"material": "amorphous Al₅₇Si₂₅Mg₁₈ oxide", "family": "silicate glasses and oxynitrides", "design": {"base": "Al", "second": "Si", "second_percent": 25, "third": "Mg", "third_percent": 18, "fourth": null, "fourth_percent": 0, "nitrogen": 0}, "nominal_atomic_percent": {"Al": 22.49, "Mg": 7.1, "O": 60.55, "Si": 9.86}, "method": "One cell of this glass, which learned potentials quenched from the melt and DFT then relaxed. One cell's values scatter about the glass's. Springs kept the hot anions from pairing. So fast a quench leaves more disorder than a real glass has, and the composition may really crystallise or unmix. VASP then calculated the cells in r²SCAN+rVV10 at one k-point, without spin. A learned potential proposes how the ions follow a strain or a field, and directions in which it slides are pinned. That can leave one cell's modulus a fifth too high. The moduli are Voigt's averages, an upper bound. Neighbours are counted within 1.32 times the cation's usual distance to its three nearest anions, and their means are over the cations. The mean bond length averages each kind of bond's median. The formation energy is from the elements' crystals and molecules, with no correction. The electrons' responses are plain r²SCAN's. The spectrum is of independent electrons on a finer mesh, with the empty bands raised by HSE06's shift. Tauc's line is fitted where α is 30,000 to 200,000 per cm, and no gap is given where it ends well below the cells' lowest transitions. The index is at 633 nm, from ε∞ in a finite field, with that spectrum's dispersion.", "check_against_measurements": {"summary": "Against measurements on dense films and bulk glasses of oxides and oxynitrides, this method's mean error, and its root-mean-square error in a change, were: density 1% low and 5% (45 cases); Young's modulus 18% low and 21% (29 cases); index 1% high and 3% (34 cases); dielectric constant κ 3% low and 37% (76 cases); Tauc gap 13% low and 23% (31 cases, and 1 with no value). Over amorphous materials of all sorts, they were 1% high and 2% for 50 bond lengths, and 1% high and 13% for 53 coordination numbers. No formation energy or thermal conductivity was compared.", "properties": {"density": {"bar": "met", "least_change_taken_as_resolved": "12%"}, "Young's modulus": {"bar": "missed, with an error in a change of 21% (23% among films), against a bar of 11% and 64% for predicting no change", "least_change_taken_as_resolved": "26%"}, "refractive index": {"bar": "missed, with an error in a change of 4.1% among films, against a bar of 3.5% and 19% for predicting no change", "least_change_taken_as_resolved": "7%"}, "dielectric constant κ": {"bar": "missed, with an error in a change of 37% (45% among films), against a bar of 15% and 90% for predicting no change", "least_change_taken_as_resolved": "45%"}, "Tauc gap": {"bar": "missed, with an error in a change of 23%, against a bar of 9% and 39% for predicting no change", "least_change_taken_as_resolved": "26%"}, "mean bond length": {"bar": "missed, with an error in a change of 2.7% among films, against a bar of 2% and 22% for predicting no change", "least_change_taken_as_resolved": "4%"}, "mean coordination number": {"bar": "missed, with an error in a change of 13% (15% among films), against a bar of 10% and 69% for predicting no change", "least_change_taken_as_resolved": "17%"}}}, "atoms_in_the_cell": {"Al": 22, "Mg": 7, "O": 60, "Si": 10}, "density_g_per_cm3": 2.943, "youngs_modulus_gpa": 128.788, "mean_coordination": 4.641, "mean_bond_length_angstrom": 1.834, "formation_energy_ev_per_atom": -3.104, "static_dielectric_constant": 7.649, "refractive_index": 1.623, "tauc_gap_ev": 5.712, "bulk_modulus_gpa": 101.836, "shear_modulus_gpa": 49.948, "electronic_dielectric_constant": 2.599, "hse06_gap_between_levels_at_gamma_ev": 5.55, "failures": [], "structure_from_the_learned_potential": {"cubic_cell_side_angstrom": 10.432, "positions_angstrom": {"Al": [[10.398, 0.729, 7.389], [9.421, 5.397, 7.544], [8.583, 2.594, 2.422], [3.595, 1.563, 0.939], [2.895, 10.419, 6.728], [7.849, 4.166, 5.425], [6.256, 3.435, 0.555], [1.546, 3.15, 2.932], [9.424, 2.861, 9.642], [0.785, 3.901, 6.036], [6.574, 0.677, 2.412], [7.526, 5.298, 2.947], [4.538, 9.405, 2.314], [6.354, 6.504, 5.951], [6.911, 4.271, 8.55], [0.503, 1.115, 4.452], [7.006, 8.405, 1.166], [2.098, 6.065, 1.279], [3.482, 7.754, 8.215], [0.379, 0.981, 1.429], [0.105, 6.542, 4.694], [4.311, 4.211, 2.113]], "Mg": [[3.183, 4.859, 4.84], [5.491, 6.318, 0.974], [2.665, 8.816, 4.975], [8.183, 6.169, 10.207], [7.863, 0.778, 10.054], [0.587, 7.521, 9.957], [5.92, 1.652, 7.806]], "O": [[2.005, 1.9, 1.68], [4.25, 10.187, 5.461], [9.564, 7.003, 8.544], [7.142, 5.698, 4.639], [9.567, 7.005, 6.106], [0.492, 3.568, 10.106], [8.761, 4.321, 1.534], [9.299, 1.781, 0.711], [6.668, 10.371, 8.693], [2.723, 3.447, 8.963], [2.3, 8.441, 9.407], [0.731, 10.173, 0.152], [7.33, 5.36, 7.091], [3.726, 5.799, 1.667], [0.561, 10.126, 2.793], [9.482, 4.296, 6.105], [0.771, 4.905, 7.78], [8.715, 4.418, 8.929], [1.124, 2.38, 7.118], [9.519, 6.024, 3.325], [7.464, 10.058, 1.286], [9.876, 6.435, 0.682], [5.229, 8.26, 1.241], [1.626, 0.137, 5.436], [5.897, 9.687, 3.494], [6.97, 2.23, 1.624], [4.467, 3.096, 0.75], [1.628, 0.214, 8.118], [10.301, 2.06, 2.905], [7.258, 2.533, 6.079], [7.351, 6.777, 1.788], [9.322, 1.502, 8.543], [2.861, 8.596, 6.843], [4.761, 5.579, 5.878], [6.913, 2.622, 9.445], [1.048, 4.806, 2.123], [8.103, 3.699, 3.748], [1.449, 7.695, 1.511], [3.24, 3.709, 3.324], [3.0, 9.078, 3.037], [3.282, 0.421, 10.117], [7.35, 8.03, 9.888], [4.774, 0.668, 1.898], [1.349, 5.393, 5.128], [6.423, 5.089, 10.081], [1.8, 5.824, 10.021], [5.714, 8.021, 5.44], [7.813, 1.154, 3.668], [3.105, 3.855, 6.55], [9.513, 1.057, 5.632], [6.0, 4.608, 2.152], [1.232, 2.795, 4.662], [3.784, 1.444, 7.404], [7.512, 8.121, 7.336], [3.647, 6.001, 8.182], [9.838, 9.452, 7.402], [5.327, 3.807, 7.834], [1.077, 7.91, 4.116], [6.894, 0.032, 5.821], [5.127, 8.213, 8.466]], "Si": [[1.412, 8.734, 2.741], [2.001, 10.051, 9.598], [5.695, 9.573, 5.127], [7.888, 1.229, 5.291], [9.932, 5.395, 1.88], [1.444, 4.468, 9.215], [4.262, 4.866, 7.264], [2.676, 2.603, 7.583], [6.605, 8.76, 8.602], [9.16, 8.049, 7.31]]}}, "structure_relaxed_by_dft": {"cubic_cell_side_angstrom": 10.418, "positions_angstrom": {"Al": [[10.383, 0.735, 7.379], [9.412, 5.389, 7.532], [8.573, 2.588, 2.421], [3.594, 1.573, 0.932], [2.892, 10.401, 6.704], [7.838, 4.163, 5.42], [6.254, 3.441, 0.558], [1.544, 3.148, 2.929], [9.397, 2.858, 9.635], [0.79, 3.894, 6.031], [6.57, 0.683, 2.405], [7.519, 5.293, 2.944], [4.53, 9.405, 2.304], [6.341, 6.487, 5.943], [6.903, 4.261, 8.536], [0.51, 1.11, 4.443], [7.004, 8.397, 1.173], [2.098, 6.067, 1.282], [3.469, 7.731, 8.209], [0.375, 0.993, 1.423], [0.103, 6.535, 4.689], [4.312, 4.211, 2.113]], "Mg": [[3.178, 4.858, 4.831], [5.484, 6.318, 0.963], [2.666, 8.785, 4.968], [8.175, 6.171, 10.182], [7.869, 0.762, 10.023], [0.584, 7.506, 9.938], [5.904, 1.657, 7.803]], "O": [[2.003, 1.906, 1.666], [4.245, 10.168, 5.448], [9.543, 6.988, 8.535], [7.134, 5.693, 4.631], [9.553, 6.993, 6.099], [0.48, 3.564, 10.099], [8.742, 4.315, 1.53], [9.28, 1.779, 0.714], [6.646, 10.361, 8.681], [2.713, 3.427, 8.962], [2.294, 8.428, 9.399], [0.723, 10.173, 0.151], [7.318, 5.353, 7.084], [3.727, 5.8, 1.669], [0.553, 10.127, 2.791], [9.471, 4.29, 6.095], [0.774, 4.895, 7.767], [8.703, 4.409, 8.912], [1.107, 2.368, 7.109], [9.508, 6.016, 3.32], [7.464, 10.051, 1.279], [9.864, 6.426, 0.672], [5.226, 8.253, 1.239], [1.629, 0.132, 5.417], [5.897, 9.672, 3.481], [6.958, 2.239, 1.634], [4.464, 3.103, 0.744], [1.628, 0.215, 8.104], [10.293, 2.072, 2.896], [7.25, 2.529, 6.069], [7.348, 6.77, 1.787], [9.306, 1.495, 8.54], [2.857, 8.58, 6.839], [4.755, 5.557, 5.873], [6.912, 2.619, 9.44], [1.051, 4.801, 2.12], [8.095, 3.692, 3.746], [1.442, 7.693, 1.508], [3.239, 3.7, 3.322], [2.995, 9.066, 3.03], [3.287, 0.413, 10.109], [7.341, 8.027, 9.877], [4.769, 0.682, 1.9], [1.349, 5.392, 5.128], [6.417, 5.091, 10.06], [1.8, 5.817, 10.012], [5.701, 8.0, 5.431], [7.813, 1.147, 3.658], [3.089, 3.838, 6.545], [9.507, 1.053, 5.628], [5.999, 4.612, 2.146], [1.233, 2.793, 4.659], [3.779, 1.43, 7.398], [7.496, 8.11, 7.328], [3.635, 5.981, 8.175], [9.828, 9.443, 7.4], [5.321, 3.782, 7.825], [1.064, 7.907, 4.112], [6.894, 0.021, 5.809], [5.111, 8.192, 8.459]], "Si": [[1.401, 8.732, 2.739], [1.997, 10.04, 9.586], [5.691, 9.554, 5.114], [7.885, 1.222, 5.285], [9.92, 5.387, 1.872], [1.44, 4.461, 9.207], [4.251, 4.842, 7.259], [2.661, 2.582, 7.58], [6.588, 8.747, 8.591], [9.147, 8.041, 7.302]]}}, "run_times": ["melt and quench on the learned potential PET-MAD-S 1.6, 6 runs (96 to 99 atoms): 3,153 to 9,268 s each on 4 vCPUs (AMD EPYC, Intel Xeon).", "r²SCAN+rVV10 relaxation in VASP, 6 runs (96 to 99 atoms): 163 to 496 s each on 16 vCPUs (AMD EPYC, Intel Xeon).", "r²SCAN response to a field in VASP, 4 runs (96 to 99 atoms): 408 to 1,004 s each on 16 vCPUs (AMD EPYC, Intel Xeon).", "r²SCAN+rVV10 force constants in VASP, 4 runs (96 to 99 atoms): 326 to 506 s each on 16 vCPUs (AMD EPYC, Intel Xeon).", "r²SCAN+rVV10 elastic constants in VASP, 6 runs (96 to 99 atoms): 472 to 888 s each on 16 vCPUs (AMD EPYC, Intel Xeon).", "HSE06 levels in VASP, 4 runs (96 to 99 atoms): 90 to 156 s each on 16 vCPUs (AMD EPYC, Intel Xeon).", "r²SCAN optical spectrum in VASP, 4 runs (96 to 99 atoms): 254 to 369 s each on 16 vCPUs (AMD EPYC, Intel Xeon)."]}